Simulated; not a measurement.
{"formula": "SrBi2Ta2O9", "space_group": "Cmc2_1", "property": "a calculation that gave no result", "of": {"calculation": "a search for hops in a learned potential", "settings": {"ion": "O", "by": "interstitial"}}, "method": {"name": "a search for hops in a learned potential, for the crystal as relaxed in r²SCAN", "program": "UPET 0.3.1, and the DFT code"}, "structure": {"cell": {"a": 25.135, "b": 5.552, "c": 5.558}, "sites": [["Sr", "4a", 0, 0.2479, 0], ["Bi", "8b", 0.1999, 0.2819, 0.0868], ["Ta", "8b", 0.0833, 0.2521, 0.497], ["O", "4a", 0, 0.2068, 0.4828], ["O", "8b", 0.0675, 0.491, 0.7453], ["O", "8b", 0.0836, 0.0133, 0.2252], ["O", "8b", 0.1567, 0.3169, 0.4772], ["O", "8b", 0.2502, 0.0203, 0.2955]], "relaxed_in": "r²SCAN", "starting_structure": "a measured one from the Crystallography Open Database"}, "ground_state": {"method": "r²SCAN", "program": "dft", "energy_above_hull_meV_per_atom": 0, "magnetic_order": "none"}, "notes_on_the_results": {"notes": ["No barrier is given for interstitial O, since the search in the learned potential failed to reach the saddle of a hop that may decide the barrier, and a second search, in PET-OMat, gave no sound path either. So DFT had no sound path to calculate. The search ran in the learned potential PET-MAD, in a supercell of 112 atoms that repeats every 7.9 Å, with the crystal's lattice held. The interstitial and its saddles were then relaxed again in a cell of 224 atoms (11.1 Å), whose energies are given. The potential has no notion of charge. The interstitial can rest in several forms. Form A is at (0.35, 0.32, 0.13), with 1 Ta at 2.04 Å and 1 O at 1.46 Å. Form B, which is 0.06 eV higher, is a pair of O atoms 1.45 Å apart that share one O4 site. Form C, which is 0.11 eV lower, is a pair of O atoms 2.34 Å apart that share one O4 site. Form D, which is 0.52 eV higher, is at (0.37, 0.41, 0.22), with 1 Ta at 1.99 Å and 1 O at 1.48 Å. Form E is 0.60 eV higher and F is 0.71 eV higher. Energies are counted from the interstitial's lowest form. The interstitial's lowest hops are one from form C to form C, in which 3 atoms move together, by 3.15, 0.86 and 0.86 Å, with its saddle at 0.16 eV (0.81 in the smaller cell); one from form C to form A, of 0.86 Å, at 0.25 eV (0.73 in the smaller cell); one from form A to form A, in which 2 atoms move together, by 3.41 and 1.16 Å, at 0.44 eV (0.73 in the smaller cell); one from form A to form B, in which the interstitial only turns in place, 2 atoms moving by 0.98 and 0.83 Å, at 0.69 eV; one from form C to form B, in which 3 atoms move together, by 2.27, 0.88 and 0.86 Å, at 0.78 eV in the smaller cell. A saddle that is given only for the smaller cell couldn't be followed into the larger. Of 80 candidate hops, 11 were followed to a saddle, and 5 of those proved to be several hops in a row. As the potential relaxes them, without DFT, the hops that it followed to a saddle cross the crystal along c at 0.16 eV, which fails a check and may be far off. That figure doesn't count as a value. Halfway along, and roughly relaxed by the potential in the smaller cell, one hop whose saddle wasn't reached lies at 0.86 eV. The search broke down there, so that is no result. Its band had its highest image at 6.72 eV when given up, which is no result either. The search was then repeated with PET-OMat as the potential. As the potential relaxes them, without DFT, the hops that it followed to a saddle cross the crystal along c at 0.88 eV, which fails a check and may be far off. That figure doesn't count as a value. Halfway along, and roughly relaxed by the potential in the smaller cell, one hop whose saddle wasn't reached lies at 0.49 eV. The search broke down there, so that is no result. Its band had its highest image at 0.77 eV when given up, which is no result either. Every barrier, place, length and energy here, but the perfect crystal's, comes from structures that the learned potential relaxed and DFT didn't. Fixed settings of the search for hops, unless a run says otherwise: BFGS relaxes the defect's forms to 0.015 eV/Å or for 150 steps, whichever comes first. A band starts with 5 to 9 images between its ends, and has springs of 1 eV/Å² and the improved tangent. FIRE moves it to 0.3 eV/Å or for 25 steps, and then, with its top image climbing and looser limits for the others, to 0.04 eV/Å or for 80 steps. A band that passes a resting place is split there. A top image that hasn't settled is then moved on its own, by BFGS. A hop is given up if its ends relax to other places, if over 0.12 eV/Å is left on its top image, or if an atom jumps over 2.2 Å between images. In a larger cell BFGS relaxes each form and saddle to 0.01 eV/Å or for 110 steps, with a saddle kept from moving along its band. Any band still running 120 minutes into the search is stopped, and so is any relaxation at 180 minutes. Within one search, any second potential only recalculates the energies, with no atom moved, and its figures aren't given here.", "The remaining notes are on the crystal's structure and ground state.", "Without spin–orbit coupling, a wide gap in r²SCAN of an oxide of Bi is typically within about 10% of the measured edge of absorption."]}, "run_times": {"this_calculation": ["The learned potential PET-MAD, relaxations and nudged elastic bands for an interstitial's hops (113 atoms, at least 11 paths, minima and saddles relaxed again with 225 atoms): 2.1 h on 16 vCPUs (AMD EPYC).", "The learned potential PET-OMat, relaxations and nudged elastic bands for an interstitial's hops (113 atoms, at least 24 paths, minima and saddles relaxed again with 225 atoms): 2.1 h on 16 vCPUs (Intel Xeon).", "Together these used 67 vCPU-hours."]}}